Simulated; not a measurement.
{"series": "Wet etching of Si(C(CH₃)₃)(OH)₂–OSiH₃, with 3 further water molecules", "what_changes": "the etchant", "about": "These values are gathered from the members' own records, and the series may have further members that aren't given here. A pair of members is compared in the methods that have both. The methods disagree on it if two put it in opposite orders, each by more than any stated margin, and it's otherwise too close to tell if one is within that margin. Signs are counted likewise. A percentage is null where the mean size is within the margin. Agreement between methods doesn't show that they're right.", "quantities": [{"quantity": "the free-energy barrier at 25 °C, in kJ/mol, as the largest rise from the separate reactants, their complex or an intermediate", "methods_and_checks": ["Each cluster is a free molecule, whose name gives the bond that breaks after a dash, or as atoms 1 and 2 of its SMILES, and one step's rate isn't a film's etch rate. The functionals' values are def2-TZVPD single points by PySCF 2.15.1, in SMD water unless another continuum is named, on B3LYP-D4's structures, which a learned potential proposed, and with B3LYP-D4's vibrations. Any CCSD(T) is Psi4 1.11's DLPNO, with MP2's correction to the basis limit and ωB97M-V's solvation. The separate reactants are the cluster alone, and the etchant with its waters, each at 1 mol/L but for water, which is pure. Every method's barrier is along the path whose top is the lowest found by ωB97M-V, though it may start from a minimum beside that path, and every method's highest free energy is on that same path, which needn't be the lowest by the other methods. These calculations missed their check against measurements. ωB97M-V's barriers are 13 kJ/mol (17%) off on average for molecules in water, and order 49 of 53 clearly different pairs rightly, but its differences are about as far off as the measured ones are large. Against films' etch rates it's 27 kJ/mol (30%) off for Si, Ge and their compounds, and 44 (54%) too low for metals' oxides. It orders only 24 of 35 clear pairs of films rightly, and wrongly makes nitride faster than silica in dilute HF, and Ge slower than Si in H₂O₂.", {"for": ["OH⁻", "H₃O⁺ (hydrolysis)", "water, helped by H₃PO₄"], "about": "Water's own path also runs in such a bath, so a barrier above water's doesn't mean that this etchant slows the step."}, {"for": ["H₃O⁺ (hydrolysis)"], "about": "H₃O⁺ has to stay beside the bond, and one of its own few waters attacks, so its barrier is probably higher than in a bath. "}, {"for": ["HF with H₃O⁺"], "about": "The etchant's parts start together, and the cost of bringing them together from a dilute bath is left out."}], "members": [{"member": "water", "note": "Associative.", "ωB97M-V": 119.3, "PBE0-D3(BJ)": 115.3, "r²SCAN-D4": 105.1, "LC-ωPBE-D3(BJ)": 121.0, "ωB97M-V in C-PCM": 125.5}, {"member": "OH⁻", "note": "Associative.", "ωB97M-V": 74.2, "PBE0-D3(BJ)": 81.7, "r²SCAN-D4": 76.0, "LC-ωPBE-D3(BJ)": 79.6, "ωB97M-V in C-PCM": 70.9}, {"member": "H₃O⁺ (hydrolysis)", "note": "Associative.", "PBE0-D3(BJ)": 105.2, "LC-ωPBE-D3(BJ)": 105.9, "ωB97M-V in C-PCM": 108.1}, {"member": "HF", "note": "Associative.", "ωB97M-V": 76.0, "PBE0-D3(BJ)": 81.1, "r²SCAN-D4": 71.2, "LC-ωPBE-D3(BJ)": 82.4, "ωB97M-V in C-PCM": 85.7}, {"member": "F⁻", "note": "Associative.", "ωB97M-V": 83.3, "PBE0-D3(BJ)": 90.1, "r²SCAN-D4": 77.3, "LC-ωPBE-D3(BJ)": 96.8, "ωB97M-V in C-PCM": 80.5}, {"member": "HF₂⁻", "note": "Associative.", "ωB97M-V": 80.6, "PBE0-D3(BJ)": 84.3, "r²SCAN-D4": 72.5, "LC-ωPBE-D3(BJ)": 90.0, "ωB97M-V in C-PCM": 74.1}, {"member": "HF with H₃O⁺", "note": "Associative. Its zero leaves out the coming together of HF and H₃O⁺ from a dilute bath, whose free energy is +21 kJ/mol by ωB97M-V at 1 mol/L, from three waters round each.", "ωB97M-V": 75.6, "PBE0-D3(BJ)": 79.0, "r²SCAN-D4": 74.4, "LC-ωPBE-D3(BJ)": 80.3, "ωB97M-V in C-PCM": 74.6}, {"member": "H₃PO₄", "note": "Associative.", "ωB97M-V": 100.6, "PBE0-D3(BJ)": 97.6, "r²SCAN-D4": 95.1, "LC-ωPBE-D3(BJ)": 98.6, "ωB97M-V in C-PCM": 103.2}, {"member": "water, helped by H₃PO₄", "note": "Associative. Its record lists a doubt.", "ωB97M-V": 115.0, "PBE0-D3(BJ)": 118.4, "r²SCAN-D4": 115.6, "LC-ωPBE-D3(BJ)": 116.4, "ωB97M-V in C-PCM": 128.8}]}, {"quantity": "the path's highest free energy above the separate reactants at 25 °C, in kJ/mol", "methods_and_checks": ["Each cluster is a free molecule, whose name gives the bond that breaks after a dash, or as atoms 1 and 2 of its SMILES, and one step's rate isn't a film's etch rate. The functionals' values are def2-TZVPD single points by PySCF 2.15.1, in SMD water unless another continuum is named, on B3LYP-D4's structures, which a learned potential proposed, and with B3LYP-D4's vibrations. Any CCSD(T) is Psi4 1.11's DLPNO, with MP2's correction to the basis limit and ωB97M-V's solvation. The separate reactants are the cluster alone, and the etchant with its waters, each at 1 mol/L but for water, which is pure. Every method's barrier is along the path whose top is the lowest found by ωB97M-V, though it may start from a minimum beside that path, and every method's highest free energy is on that same path, which needn't be the lowest by the other methods. These calculations missed their check against measurements. ωB97M-V's barriers are 13 kJ/mol (17%) off on average for molecules in water, and order 49 of 53 clearly different pairs rightly, but its differences are about as far off as the measured ones are large. Against films' etch rates it's 27 kJ/mol (30%) off for Si, Ge and their compounds, and 44 (54%) too low for metals' oxides. It orders only 24 of 35 clear pairs of films rightly, and wrongly makes nitride faster than silica in dilute HF, and Ge slower than Si in H₂O₂.", {"for": ["OH⁻", "H₃O⁺ (hydrolysis)", "water, helped by H₃PO₄"], "about": "Water's own path also runs in such a bath, so a barrier above water's doesn't mean that this etchant slows the step."}, {"for": ["H₃O⁺ (hydrolysis)"], "about": "H₃O⁺ has to stay beside the bond, and one of its own few waters attacks, so its barrier is probably higher than in a bath. "}, {"for": ["HF with H₃O⁺"], "about": "The etchant's parts start together, and the cost of bringing them together from a dilute bath is left out."}], "members": [{"member": "water", "ωB97M-V": 119.3, "PBE0-D3(BJ)": 115.3, "r²SCAN-D4": 105.1, "LC-ωPBE-D3(BJ)": 121.0, "ωB97M-V in C-PCM": 125.5}, {"member": "OH⁻", "ωB97M-V": 60.9, "PBE0-D3(BJ)": 68.8, "r²SCAN-D4": 57.8, "LC-ωPBE-D3(BJ)": 72.1, "ωB97M-V in C-PCM": 56.5}, {"member": "H₃O⁺ (hydrolysis)", "PBE0-D3(BJ)": 105.2, "LC-ωPBE-D3(BJ)": 105.9, "ωB97M-V in C-PCM": 108.1}, {"member": "HF", "ωB97M-V": 76.0, "PBE0-D3(BJ)": 81.1, "r²SCAN-D4": 71.2, "LC-ωPBE-D3(BJ)": 82.4, "ωB97M-V in C-PCM": 85.7}, {"member": "F⁻", "ωB97M-V": 83.3, "PBE0-D3(BJ)": 90.1, "r²SCAN-D4": 77.3, "LC-ωPBE-D3(BJ)": 96.8, "ωB97M-V in C-PCM": 80.5}, {"member": "HF₂⁻", "ωB97M-V": 80.6, "PBE0-D3(BJ)": 84.3, "r²SCAN-D4": 72.5, "LC-ωPBE-D3(BJ)": 90.0, "ωB97M-V in C-PCM": 74.1}, {"member": "HF with H₃O⁺", "ωB97M-V": 75.6, "PBE0-D3(BJ)": 79.0, "r²SCAN-D4": 74.4, "LC-ωPBE-D3(BJ)": 80.3, "ωB97M-V in C-PCM": 74.6}, {"member": "H₃PO₄", "ωB97M-V": 100.6, "PBE0-D3(BJ)": 97.6, "r²SCAN-D4": 95.1, "LC-ωPBE-D3(BJ)": 98.6, "ωB97M-V in C-PCM": 103.2}, {"member": "water, helped by H₃PO₄", "ωB97M-V": 115.0, "PBE0-D3(BJ)": 118.4, "r²SCAN-D4": 115.6, "LC-ωPBE-D3(BJ)": 116.4, "ωB97M-V in C-PCM": 128.8}]}, {"quantity": "the free energy of the whole reaction with the neutral reagent, between separate molecules with no explicit water at 25 °C, in kJ/mol", "methods_and_checks": ["Each cluster is a free molecule, whose name gives the bond that breaks after a dash, or as atoms 1 and 2 of its SMILES, and one step's rate isn't a film's etch rate. The functionals' values are def2-TZVPD single points by PySCF 2.15.1, in SMD water unless another continuum is named, on B3LYP-D4's structures, which a learned potential proposed, and with B3LYP-D4's vibrations. Any CCSD(T) is Psi4 1.11's DLPNO, with MP2's correction to the basis limit and ωB97M-V's solvation. The separate reactants are the cluster alone, and the etchant with its waters, each at 1 mol/L but for water, which is pure.", "Against eight measured equilibria, ωB97M-V's net reactions are 28 kJ/mol (109%) too favourable for the four in which HF replaces a borate's OH, and 6 (47%) off on average for the rest.", {"for": ["HF"], "about": "Against the NBS tables (Wagman et al., J. Phys. Chem. Ref. Data 11, Suppl. 2, 1982), ωB97M-V in SMD hydrates a lone HF 14 kJ/mol (43%) too weakly, and a water 4 kJ/mol (16%) too strongly, which by itself makes the side with HF too high."}], "members": [{"member": "water", "ωB97M-V": 6.2, "PBE0-D3(BJ)": 6.8, "r²SCAN-D4": 5.0, "LC-ωPBE-D3(BJ)": 8.9, "CCSD(T)": 7.7, "ωB97M-V in C-PCM": 6.8}, {"member": "HF", "ωB97M-V": -33.7, "PBE0-D3(BJ)": -32.2, "r²SCAN-D4": -37.5, "LC-ωPBE-D3(BJ)": -30.1, "CCSD(T)": -32.5, "ωB97M-V in C-PCM": -29.9}, {"member": "H₃PO₄", "ωB97M-V": 7.8, "PBE0-D3(BJ)": 5.6, "r²SCAN-D4": 7.9, "LC-ωPBE-D3(BJ)": 6.4, "CCSD(T)": 8.3, "ωB97M-V in C-PCM": 8.9}], "agreement": {"margin": 4.0, "all methods": {"on_each_member's_sign": {"agree": 3, "disagree": 0}, "on_each_pair's_order": {"agree": 2, "disagree": 0, "too_close_to_tell": 1}}, "PBE0-D3(BJ) against ωB97M-V": {"on_each_member's_sign": {"agree": 3, "disagree": 0}, "on_each_pair's_order": {"agree": 2, "disagree": 0, "too_close_to_tell": 1}, "mean_difference": -0.0333, "mean_absolute_difference_as_percent_of_the_mean_size": 9.0, "mean_absolute_difference_in_changes_between_members_as_percent_of_their_mean_size": 8.9}, "r²SCAN-D4 against ωB97M-V": {"on_each_member's_sign": {"agree": 3, "disagree": 0}, "on_each_pair's_order": {"agree": 2, "disagree": 0, "too_close_to_tell": 1}, "mean_difference": -1.63, "mean_absolute_difference_as_percent_of_the_mean_size": 10.7, "mean_absolute_difference_in_changes_between_members_as_percent_of_their_mean_size": 9.4}, "LC-ωPBE-D3(BJ) against ωB97M-V": {"on_each_member's_sign": {"agree": 3, "disagree": 0}, "on_each_pair's_order": {"agree": 2, "disagree": 0, "too_close_to_tell": 1}, "mean_difference": 1.63, "mean_absolute_difference_as_percent_of_the_mean_size": 16.1, "mean_absolute_difference_in_changes_between_members_as_percent_of_their_mean_size": 12.0}, "CCSD(T) against ωB97M-V": {"on_each_member's_sign": {"agree": 3, "disagree": 0}, "on_each_pair's_order": {"agree": 2, "disagree": 0, "too_close_to_tell": 1}, "mean_difference": 1.07, "mean_absolute_difference_as_percent_of_the_mean_size": 6.7, "mean_absolute_difference_in_changes_between_members_as_percent_of_their_mean_size": 2.4}, "ωB97M-V in C-PCM against ωB97M-V": {"on_each_member's_sign": {"agree": 3, "disagree": 0}, "on_each_pair's_order": {"agree": 2, "disagree": 0, "too_close_to_tell": 1}, "mean_difference": 1.83, "mean_absolute_difference_as_percent_of_the_mean_size": 11.5, "mean_absolute_difference_in_changes_between_members_as_percent_of_their_mean_size": 7.7}}}]}